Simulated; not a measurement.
{"material": "I4/mmm Pa(110) on Pm-3m YB₆(111)", "family": "joints between two conductors", "design": {"substrate": "YB6", "film": "Pa", "fit": 1}, "method": "One abrupt interface between two stoichiometric slabs in vacuum, at 0 K, with the film strained to the substrate. Indices are on the axes of each space group's standard setting. Each crystal was relaxed beforehand in r²SCAN+rVV10 in VASP. The learned potential PET-MAD ranked its faces and endings, and with D3 chose the arrangement, and but for magnetic metals and some other magnets set the film's thinning and inner displacements and each slab's far face, which DFT holds as they are. r²SCAN+rVV10 in our DFT code (PAW, 480 eV, dipole correction) relaxed up to 6 Å on each side of the interface, and the same atoms of each slab alone, for up to three pairs of endings. The values are those of the pair with the highest work of separation less the cost of its two cuts, which is the potential's less what the bare slabs gain in DFT.", "check_against_measurements": {"summary": "The works were compared with published values for 30 pairs. The 6 pairs of solid elements, whose values rest on estimated surface energies, were 0.27 J/m² off (root mean square), but the 24 of a metal on a carbide, nitride or boride, mostly measured as liquid drops and then raised by 28% (the median by which the solid metals' calculated surface energies exceed their liquids' measured surface tensions), were 1.3 J/m² too high on average, and their differences hardly beat predicting none (1.15 against 1.26 J/m²). The work functions of 41 faces, nearly all of elements, were 0.31 eV off, and 0.11 eV too low on average. Works between other compounds, and the distance, are unchecked. About a fifth of the library was added after this comparison: most of its magnets, ordered alloys and semimetals, every crystal of over 24 atoms, and those with Pr, Nd or a noble gas.", "properties": {"work of separation": {"bar": "missed, with an error in a change of 1.18 J/m², against a bar of 0.45 and 1.44 for predicting no change", "least_change_taken_as_resolved": "1.45 J/m²"}, "contact potential": {"bar": "missed, with an error in a change of 0.41 eV, against a bar of 0.30 and 0.82 for predicting no change", "least_change_taken_as_resolved": "0.45 eV"}}}, "warnings": ["Nothing tests how far the two crystals would react in time, or whether this interface could be grown. Other faces, endings or oxygen contents can give very different values."], "caution": "Some of these results are doubtful; see the notes after them.", "substrate": {"formula": "YB6", "space_group": "Pm-3m", "lattice_lengths_A": [4.086, 4.086, 4.086], "face": "(111)", "cells_in_the_ending": 1, "outer_planes_before_relaxing": "B₃, Y at 0.5 Å, B₃ at 0.9 Å, B₃ at 2.4 Å", "on_the_relaxed_bare_face": "each element's outermost atom lies at a depth of 0.0 Å for B and 0.6 Å for Y", "bare_work_function_eV": 4.23}, "film": {"formula": "Pa", "space_group": "I4/mmm", "lattice_lengths_A": [3.911, 3.911, 3.18], "face": "(110)", "cells_in_the_ending": 1, "outer_planes_before_relaxing": "Pa, Pa at 2.8 Å", "note": "The lattice lengths are the unstrained crystal's, and the bare levels the strained film's.", "bare_work_function_eV": 3.47}, "fit": "3 cells of Pa(110) on 1 of YB₆(111), with [1-1-3] along [10-1], in 28.9 Å² and 50 atoms; the film is strained by +4.9% and +4.5% in the plane and −4.5% along its normal", "values": {"work_of_separation_J_per_m2": 2.59, "shortest_distance_across_A": 2.47, "contact_potential_eV": -0.76}, "standard_errors": {}, "definitions": {"work_of_separation_J_per_m2": "The energy to part the interface into two relaxed slabs, with the film still strained.", "shortest_distance_across_A": "The shortest distance between an atom of the substrate and one of the film.", "contact_potential_eV": "The film's work function less the substrate's, on the bare faces that join."}, "search": ["the learned potential PET-MAD, with D3's dispersion, relaxed 32 placings, and has a work of separation of 3.31 J/m² for this one", "YB₆ ends, before relaxing and in one cell of its face, in B₃, Y at 0.5 Å, B₃ at 0.9 Å, B₃ at 2.4 Å"], "other_endings": [], "bonding": "shortest distance across 2.47 Å (Pa–B, the film's atom first); contacts within 1.17 times their covalent radii and 0.7 Å of both atoms' shortest: Pa–B 34.6 per nm² at 2.47–3.00 Å, Pa–Y 3.5 per nm² at 3.30 Å", "structure": {"cell_A": [[5.778, 0.0, 0.0], [-2.889, 5.004, 0.0], [0.0, 0.0, 35.84]], "symbols": "B B B Y B B B B B B Y B B B B B B Y B B B B B B Y B B B B B B Y B B B Pa Pa Pa Pa Pa Pa Pa Pa Pa Pa Pa Pa Pa Pa Pa", "substrate_atoms": 35, "positions_from_the_learned_potential_A": [[4.98, 0.46, 6.56], [2.89, 4.08, 6.56], [0.8, 0.46, 6.56], [-0.01, 3.34, 7.14], [3.75, 1.17, 7.29], [2.89, 2.65, 7.28], [2.04, 1.18, 7.28], [2.03, 2.16, 8.74], [2.89, 0.67, 8.74], [3.75, 2.16, 8.74], [0.0, 0.0, 9.24], [0.88, 2.83, 9.68], [-0.0, 4.35, 9.68], [-0.88, 2.83, 9.68], [-0.87, 3.84, 11.09], [0.0, 2.33, 11.09], [0.87, 3.84, 11.09], [2.89, 1.67, 11.54], [-2.02, 4.5, 12.01], [-0.0, 1.0, 12.0], [2.03, 4.5, 12.01], [4.9, 0.51, 13.4], [2.89, 4.0, 13.42], [0.87, 0.51, 13.41], [-0.01, 3.4, 14.19], [3.74, 1.17, 14.35], [2.89, 2.68, 14.37], [2.02, 1.18, 14.36], [1.99, 2.22, 15.78], [2.87, 0.62, 15.8], [3.77, 2.19, 15.79], [-0.04, 0.32, 15.98], [0.88, 2.85, 16.81], [-0.07, 4.33, 16.88], [-0.89, 2.79, 16.86], [3.0, 3.24, 29.28], [1.59, 2.37, 26.72], [3.06, 3.21, 24.11], [1.71, 4.07, 21.06], [0.14, 2.65, 19.21], [0.11, 4.91, 29.28], [-1.3, 4.04, 26.72], [0.17, 4.88, 24.11], [1.74, 0.71, 21.76], [-2.31, 4.2, 18.94], [0.11, 1.57, 29.28], [4.48, 0.7, 26.72], [0.17, 1.54, 24.11], [4.45, 2.2, 21.65], [3.02, 1.48, 18.34]], "relaxed_positions_A": [[4.98, 0.46, 6.56], [2.89, 4.08, 6.56], [0.8, 0.46, 6.56], [-0.01, 3.34, 7.14], [3.75, 1.17, 7.29], [2.89, 2.65, 7.28], [2.04, 1.18, 7.28], [2.03, 2.16, 8.74], [2.89, 0.67, 8.74], [3.75, 2.16, 8.74], [0.0, 0.0, 9.24], [0.88, 2.83, 9.68], [-0.0, 4.35, 9.68], [-0.88, 2.83, 9.68], [-0.87, 3.84, 11.09], [0.0, 2.33, 11.09], [0.87, 3.84, 11.09], [2.89, 1.67, 11.54], [-2.02, 4.5, 12.03], [-0.01, 1.0, 12.03], [2.02, 4.5, 12.03], [4.9, 0.5, 13.46], [2.91, 4.0, 13.46], [0.87, 0.51, 13.45], [-0.03, 3.37, 14.22], [3.75, 1.15, 14.43], [2.91, 2.68, 14.42], [2.01, 1.18, 14.41], [1.97, 2.22, 15.82], [2.85, 0.64, 15.87], [3.76, 2.17, 15.87], [0.0, 0.09, 16.09], [0.81, 2.9, 16.74], [-0.12, 4.36, 16.92], [-0.92, 2.84, 16.93], [3.06, 3.03, 29.42], [1.65, 2.16, 26.85], [3.12, 3.0, 24.25], [1.8, 4.1, 21.55], [0.49, 2.92, 19.19], [0.17, 4.7, 29.42], [-1.24, 3.83, 26.85], [0.23, 4.66, 24.25], [1.87, 0.72, 21.62], [-2.06, 4.23, 19.16], [0.17, 1.36, 29.42], [4.54, 0.49, 26.85], [0.23, 1.33, 24.25], [4.68, 2.31, 21.69], [3.16, 1.45, 18.46]], "largest_force_eV_per_A": 0.074}, "notes_on_the_results": {"warnings": ["The joined cell has rearranged, moving an atom of Pa in Pa by 1.9 Å, and another search could end elsewhere.", "Alone, the slab of Pa has rearranged, moving an atom of Pa by 1.6 Å, much as in the joined cell. Its bare levels are that slab's, and the work is measured against it."]}, "run_times": ["structure search with the learned potential PET-MAD and D3 (50 atoms): 146 s on 16 vCPUs (AMD EPYC).", "r²SCAN+rVV10 relaxation of a slab in our DFT code, 4 runs (15 to 50 atoms): 243 to 866 s each on 16 vCPUs (AMD EPYC).", "r²SCAN+rVV10 single point of a slab in our DFT code, 2 runs (15 to 50 atoms): 55 to 253 s each on 16 vCPUs (AMD EPYC, Intel Xeon).", "r²SCAN+rVV10 relaxation of a slab in our DFT code (35 atoms): 25 s on 16 vCPUs (AMD EPYC).", "r²SCAN+rVV10 single point of a slab in our DFT code (35 atoms): 12 s on 16 vCPUs (AMD EPYC)."]}